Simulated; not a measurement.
{"formula": "YBi3S6", "space_group": "P2_1/m", "property": "spin–orbit splittings at the band edges", "method": {"name": "r²SCAN with spin–orbit coupling", "program": "dft", "known_error": "In our tests on 11 semiconductors with no atom heavier than tellurium, r²SCAN's split-off energies were typically 5% under the measured ones (in Carrier and Wei, arXiv:cond-mat/0403409), while its gaps are usually too narrow, and its spin splittings have had only one test against measurement (Sakano et al., arXiv:1205.3005)."}, "notes": ["The bands, and so the gap, were made self-consistent with spin–orbit coupling, with no atom moved.", "The crystal has an inversion, which with time reversal keeps every level twofold, so no band's spins are split.", "Coordinates of k are in the reciprocal axes of the conventional cell.", "The remaining notes are on the crystal's structure and ground state.", "Without spin–orbit coupling, the gap in r²SCAN+rVV10 of a compound of Pb, Bi or Po can be far wider than the real one, as it is in PbTe and Bi₂Te₃.", "With spin–orbit coupling a gap in r²SCAN+rVV10 is usually too narrow, so it needn't be nearer the real one than the gap without."], "structure": {"cell": {"a": 11.54, "b": 3.937, "c": 11.412, "beta": 104.89}, "sites": [["Y", "2e", 0.1848, 0.25, 0.0367], ["Bi", "2e", 0.334, 0.25, 0.4236], ["Bi", "2e", 0.589, 0.25, 0.1548], ["Bi", "2e", 0.9865, 0.25, 0.6936], ["S", "2e", 0.1174, 0.25, 0.4669], ["S", "2e", 0.254, 0.25, 0.8075], ["S", "2e", 0.5951, 0.25, 0.4167], ["S", "2e", 0.6198, 0.25, 0.9331], ["S", "2e", 0.7897, 0.25, 0.7707], ["S", "2e", 0.9598, 0.25, 0.1046]], "relaxed_in": "r²SCAN+rVV10", "starting_structure": "a calculated one from the Alexandria database"}, "values": {"r²SCAN_gap_without_the_coupling_eV": 1.45, "r²SCAN_gap_with_the_coupling_eV": 0.9, "valence_top_at": "zone-boundary point k = (0, 0, 0.5)", "conduction_bottom_at": "zone-boundary point k = (0.5, 0, 0)", "valence_spin_splitting_meV": 0, "valence_spin_splitting_coefficient_α_eV_Å": 0, "conduction_spin_splitting_meV": 0, "conduction_spin_splitting_coefficient_α_eV_Å": 0}, "ground_state": {"method": "r²SCAN+rVV10", "program": "dft", "energy_above_hull_meV_per_atom": 19, "magnetic_order": "none"}, "notes_on_the_results": {"notes": ["Without the coupling, neither edge is a threefold level that lies clear of the other bands, so no split-off energy is given."]}, "run_times": {"this_property": ["r²SCAN single point, 2 runs (20 atoms): 9 s (20 k-points) and 17 s (80 k-points) on 4 vCPUs (Intel Xeon 6975P-C).", "r²SCAN single point with band energies, 3 runs (20 atoms, 20 k-points): from 10 s (bands at 11 k-points) to 33 s (bands at 73 k-points) on 4 vCPUs, summing to 60 s.", "r²SCAN+SOC single point with band energies (20 atoms, 20 k-points, with a search for the band edges over many further k-points): 30 s on 16 vCPUs (AMD EPYC).", "Together these used 14 vCPU-minutes."]}}